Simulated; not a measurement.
{"formula": "Ti4AlBi2", "space_group": "I4/mcm", "property": "Bader charges", "method": {"name": "r²SCAN, with Bader's analysis of the density", "program": "our DFT code", "known_error": "In our tests on over 100 crystals, our DFT code's and VASP's mean charges of an element differed by 0.01 e in the median, and by about 0.3 e at most, in perchlorates, where our DFT code's match a calculation with all the electrons."}, "notes": ["A Bader charge is not an oxidation state: in a salt it's usually smaller, and in an alloy it also counts how the atoms share the space.", "Our own script averages the atoms' charges, and gives any maximum of the density on a bond between two like atoms of a non-metal or metalloid to those atoms.", "Electrons between the atoms, as in an electride, count as an atom's unless the density has a maximum there.", "The values leave out spin–orbit coupling.", "The remaining notes are on the crystal's structure and ground state.", "r²SCAN can give a metal moments that are too large, or that the real one lacks, and can choose the wrong order."], "structure": {"cell": {"a": 10.641, "c": 5.044}, "sites": [["Ti", "16k", 0.0867, 0.2072, 0], ["Al", "4a", 0, 0, 0.25], ["Bi", "8h", 0.141, 0.641, 0]], "relaxed_in": "r²SCAN", "starting_structure": "a calculated one, made by putting other elements into a structure from the Materials Project or the Crystallography Open Database and relaxing it with the learned potential PET-OMat"}, "values": {"mean_charges_e": {"Ti": 0.97, "Al": -1.32, "Bi": -1.28}, "mean_basin_volumes_Å3": {"Ti": 13.5, "Al": 20.1, "Bi": 34.4}}, "ground_state": {"method": "r²SCAN", "program": "our DFT code", "energy_above_hull_meV_per_atom": 0, "magnetic_order": "ferromagnetic"}, "run_times": {"this_property": ["Our DFT code, r²SCAN single point with Bader charges (14 atoms, 320 k-points, spin-polarised): 31 s on 16 vCPUs (AMD EPYC)."]}}